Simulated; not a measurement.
{"formula": "SrCaYRuO6", "space_group": "Pc", "property": "relaxed structure and formation energy", "method": {"name": "r²SCAN", "program": "dft", "known_error": "On oxides and halides in our tests, it missed measured formation enthalpies by 0.07 eV per atom and volumes by 1% on average. Its competing phases and elements may have used any of our builds. Put on one zero, their energies agreed within 0.13 meV per atom in nine of ten, but about one magnetic run in fifty ended in another state."}, "notes": ["A learned potential took the relaxation's first steps, and DFT finished it. No distortion of lower symmetry was looked for, except any that an order of spins or orbitals brings, so the crystal may be unstable against one.", "The hull is built from a list of measured and predicted phases of these elements, in the same method. Most of those were relaxed by a learned potential and then loosely by DFT, which in a few left the potential's cell as it was.", "In our tests the cohesive energies of 22 transition metals missed by 0.4 eV per atom on average, and a compound carries its elements' errors in proportion.", "A label such as O1 counts that element's sites, in the structure's order.", "Our list of phases has no other structure of this formula, so none was compared.", "The relaxed crystal is itself among the listed phases, one from the Materials Project.", "Its gap is called direct or indirect in the zone of the magnetic cell, which is twice as large as the crystal's primitive cell and folds its bands.", "The calculation leaves out spin–orbit coupling, which is strong on Ru, and can change or remove the moments, and with them the order and any gap.", "r²SCAN can choose the wrong magnetic order, or give one to a crystal that really has none."], "caution": "Some of these results are doubtful; see the notes after them.", "structure": {"cell": {"a": 5.656, "b": 5.798, "c": 9.804, "beta": 124.66}, "sites": [["Sr", "2a", 0, 0.21, 0], ["Ca", "2a", 0.4732, 0.3051, 0.5002], ["Y", "2a", 0.7402, 0.2457, 0.2508], ["Ru", "2a", 0.2392, 0.251, 0.7491], ["O", "2a", 0.014, 0.4519, 0.7938], ["O", "2a", 0.1139, 0.031, 0.3035], ["O", "2a", 0.3864, 0.4794, 0.1994], ["O", "2a", 0.4707, 0.0652, 0.6989], ["O", "2a", 0.5531, 0.2866, 0.9822], ["O", "2a", 0.9033, 0.2246, 0.5179]], "relaxed_in": "r²SCAN", "before_relaxation": {"source": "a calculated one from the Materials Project", "space_group": "Pc", "cell": {"a": 5.705, "b": 5.87, "c": 9.936, "beta": 124.75}, "sites": [["Sr", "2a", 0, 0.2078, 0], ["Ca", "2a", 0.4815, 0.3034, 0.5039], ["Y", "2a", 0.742, 0.2475, 0.2515], ["Ru", "2a", 0.2403, 0.2502, 0.7496], ["O", "2a", 0.0056, 0.4448, 0.7916], ["O", "2a", 0.1182, 0.0361, 0.3039], ["O", "2a", 0.3838, 0.4777, 0.1995], ["O", "2a", 0.4767, 0.0663, 0.7003], ["O", "2a", 0.5544, 0.2891, 0.9833], ["O", "2a", 0.9031, 0.2218, 0.5171]]}}, "values": {"formation_energy_eV_per_atom": -2.722, "energy_above_hull_meV_per_atom": 17, "cohesive_energy_eV_per_atom": 5.86, "band_gap_eV": 1.51, "gap_is_direct": false, "least_direct_gap_eV": 1.53, "density_g_per_cm3": 5.2, "volume_Å3_per_atom": 13.22, "magnetic_order": "antiferromagnetic", "kind_of_order_is_decided_in_this_method": true, "net_moment_μB_per_formula_unit": 0.0, "dimensions_of_bonding": 3, "is_polar": true, "nearest_neighbours_Å": {"Ru–O": 1.95, "Y–O": 2.22, "Ca–O": 2.38, "Sr–O": 2.47}, "neighbours": {"Sr": "8 O at 2.47 to 2.89 Å [2 more O at 3.26 to 3.34 Å]", "Ca": "8 O at 2.38 to 2.89 Å [1 more O at 3.36 Å]", "Y": "6 O (4 at 2.22, 1 at 2.23 and 1 at 2.25 Å) [YO₆ octahedron, angles 85 to 95°]", "Ru": "6 O (2 at 1.95, 2 at 1.96 and 2 at 1.97 Å) [RuO₆ octahedron, angles 86 to 93°]", "O1 and O3": "1 Ru at 1.95 to 1.96 Å, 1 Y at 2.22 Å, 1 Sr at 2.49 to 2.50 Å and 2 Ca at 2.59 to 2.89 Å", "O2 and O4": "1 Ru at 1.96 to 1.97 Å, 1 Y at 2.22 to 2.25 Å, 1 Ca at 2.40 to 2.43 Å and 2 Sr at 2.74 to 2.89 Å", "O5 and O6": "1 Ru at 1.95 to 1.97 Å, 1 Y at 2.22 to 2.23 Å, 1 Ca at 2.38 to 2.43 Å and 1 Sr at 2.47 to 2.61 Å"}, "shortest_distances_of_other_pairs_Å": {"Ca–Ru": 3.28, "Ca–Y": 3.3, "Sr–Y": 3.32, "Sr–Ru": 3.34, "Sr–Ca": 3.88}, "lowest_mixture_of_other_formulas": [{"formula": "Sr3CaRu2O9", "space_group": "P2_1/c", "share_of_atoms": 0.5, "formation_energy_eV_per_atom": -2.361, "structure_is_from": "the Materials Project"}, {"formula": "Y2O3", "space_group": "Ia-3", "share_of_atoms": 0.25, "formation_energy_eV_per_atom": -3.871, "structure_is_from": "the Materials Project"}, {"formula": "Ca4Ru2O9", "space_group": "P2_1/c", "share_of_atoms": 0.25, "formation_energy_eV_per_atom": -2.36, "structure_is_by_analogy": true}], "energy_above_that_mixture_meV_per_atom": 17}, "notes_on_the_results": {"notes": ["Through its 8 O, Sr shares faces with 1 Y and 1 Ru, edges with 4 Ca, 2 Y and 2 Ru, and corners with 4 Sr, 2 Ca, 1 Y and 1 Ru. Through its 8 O, Ca shares faces with 1 Y and 1 Ru, edges with 4 Sr, 2 Y and 2 Ru, and corners with 2 Sr, 4 Ca, 1 Y and 1 Ru. Through its 6 O, Y shares faces with 1 Sr and 1 Ca, edges with 2 Sr and 2 Ca, and corners with 1 Sr, 1 Ca and 6 Ru. Through its 6 O, Ru shares faces with 1 Sr and 1 Ca, edges with 2 Sr and 2 Ca, and corners with 1 Sr, 1 Ca and 6 Y.", "The formation energy is relative to fcc Sr (ferromagnetic in r²SCAN, unlike the real metal; the moments lower that metal by about 8 meV per Sr atom), fcc Ca, hcp Y (ferromagnetic in r²SCAN, unlike the real metal; the moments lower that metal by about 40 meV per Y atom), hcp Ru and O₂ molecules.", "In rougher runs, whose k-points may differ, another magnetic order lies only 0.8 meV per Ru above the one that is given, and has a gap in r²SCAN that is about 0.3 eV narrower.", "Without a U, the gap in r²SCAN of a compound with moments on an open d shell can be several times too narrow."]}, "run_times": {"relaxation_and_ground_state": ["The learned potential PET-MAD, first guess at the structure, which DFT may not use (20 atoms): 15 s on 4 vCPUs (Intel Xeon).", "r²SCAN single point, 6 runs (20 atoms): from 15 s (36 k-points, light settings) to 2.3 min (150 k-points, spin-polarised) on 4 vCPUs, summing to 4.6 min.", "r²SCAN single point, 13 runs (spin-polarised): from 8 s (20 atoms, 36 k-points, light settings) to 47 s (20 atoms, 150 k-points) on 16 vCPUs, summing to 4.5 min.", "r²SCAN single point (40 atoms, 75 k-points, spin-polarised): 4 s on one H100 GPU.", "r²SCAN relaxation (20 atoms, 36 k-points, spin-polarised, 5 steps): 17 s on 16 vCPUs (AMD EPYC).", "r²SCAN single point with band energies (40 atoms, 75 k-points, bands at 69 k-points, spin-polarised): 8 s on one H100 GPU.", "r²SCAN single point with band energies (40 atoms, 75 k-points, bands at 45 k-points, spin-polarised): 94 s on 16 vCPUs (AMD EPYC).", "Together these used 2.0 vCPU-hours and 12 s of an H100."]}}